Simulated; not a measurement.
{"material": "amorphous Al₀.₇Ti₀.₃O₁.₄₁N₀.₁₆ on GaN", "family": "amorphous insulators on GaN and silicon carbide", "design": {"channel": "GaN", "host": "Al", "guest": "Ti", "share": 0.3, "nitrogen": 0.1}, "what": "one periodic stack of amorphous Al₀.₇Ti₀.₃O₁.₄₁N₀.₁₆ and GaN(0001), with two interfaces", "formula": "Al35Ga120Ti15H18N129O78", "method": "Quenched from the melt with the learned potential PET-MAD, and partly relaxed in r²SCAN with the channel's inner planes held. The barriers use this stack's line-up, HSE06 edges for the channel, and dielectric-dependent PBE0 edges for the vibrating glass. The channel is two mirrored halves, whose backs are capped with hydrogen and face each other across a gap.", "check_against_measurements": {"summary": "Barriers for holes were compared with 18 photoemission values from three groups, mostly of simple oxides on GaN. A change of insulator within one group's values was 0.63 eV off, against 1.03 eV for predicting no change, but among the metal oxides alone it was hardly better than predicting no change. Barriers for electrons failed the same check (1.6 eV off, no better than no change), and oxynitrides, the interface's own dipole and the other properties are unchecked.", "properties": {"barrier for holes": {"bar": "missed, with an error in a change of 0.63 eV, where 0.5 was allowed and predicting no change gives 1.03", "least_change_taken_as_resolved": "0.65 eV"}}, "failed": {"barrier for electrons": "an error in a change of 1.63 eV, against a bar of 0.50 and 1.60 for predicting no change"}}, "known_limit": "Against 12 measured cases on GaN and SiC, ten of this method's conduction edges were within about 0.8 eV, as often high as low. MgO's was about 3 eV too low, and that of an oxide of Al and Ti 1.5 eV too high. So a change in the barrier for electrons between insulators was no better than predicting none.", "caveats": ["By our own rule, a cell is partly crystallised if its cations' strongest Bragg peak is over half a perfect crystal's. Glassy ones have 0.15 to 0.4 of it, and some lie between.", "The hybrid's gaps of these glasses can miss those of real films by about 2 eV either way. Silica's is 9.9 eV against a measured 8.9 (Afanas'ev and Stesmans, 2000), and MgO's barriers on GaN are 2.3 eV for holes and 0.1 for electrons, against a measured 1.2 and 2.8 (Supardan and colleagues, 2019)."], "why_null": "On GaN, this method put the conduction edge about 3 eV too low for MgO, and 1.5 eV too high for an oxide of Al and Ti, so it gives no barrier for electrons for insulators like those.", "against_photoemission": "This very pair wasn't compared. In the check's Al₀.₆₄Ti₀.₃₆O₁.₆₈ on GaN, the insulator's conduction edge over the channel's valence edge is 1.55 eV above one group's measured value, and the barrier for holes is 0.66 eV above one group's measured value. Nitrogen moves the valence edge, and this design may miss by another amount.", "quench_ps": 13.8, "partly_crystallised": false, "strongest_bragg_peak_of_the_cations": 0.212, "barriers_ev": {"electrons": null, "holes": 0.581}, "r2scan_gap_at_one_k_point_ev": 1.817, "largest_force_left_ev_angstrom": 0.089, "structure_from_learned_potential": {"lattice_angstrom": [[9.567, 5.524, 0.0], [-9.567, 5.524, 0.0], [0.0, 0.0, 45.823]], "sites_fractional": [["Ga", 1.0, 0.499, 0.6131], ["Ga", 0.1623, 0.8244, 0.6106], ["Ga", 0.9978, 0.9913, 0.6124], ["Ga", 0.166, 0.3356, 0.614], ["Ga", 0.3322, 0.6652, 0.6119], ["Ga", 0.328, 0.1613, 0.6108], ["Ga", 0.4938, 0.4914, 0.6134], ["Ga", 0.6655, 0.8246, 0.6121], ["Ga", 0.495, 0.9977, 0.6126], ["Ga", 0.6667, 0.3269, 0.6106], ["Ga", 0.8248, 0.6566, 0.6132], ["Ga", 0.8234, 0.1529, 0.6124], ["N", 0.1645, 0.6595, 0.5972], ["N", 0.3278, 0.9951, 0.5974], ["N", 0.1611, 0.1651, 0.5991], ["N", 0.332, 0.4977, 0.5977], ["N", 0.5017, 0.8336, 0.5993], ["N", 0.4986, 0.327, 0.5986], ["N", 0.6603, 0.6568, 0.5978], ["N", 0.8325, 0.9929, 0.5982], ["N", 0.6625, 0.1594, 0.5973], ["N", 0.8327, 0.4953, 0.5979], ["N", 0.9937, 0.823, 0.5986], ["N", 0.9924, 0.3258, 0.6008], ["Ga", 0.1664, 0.6654, 0.5552], ["Ga", 0.3331, 0.9995, 0.5553], ["Ga", 0.1655, 0.167, 0.556], ["Ga", 0.3335, 0.4998, 0.5557], ["Ga", 0.5005, 0.8336, 0.5561], ["Ga", 0.5002, 0.3333, 0.5557], ["Ga", 0.6659, 0.6651, 0.5557], ["Ga", 0.8333, 0.999, 0.5557], ["Ga", 0.6661, 0.1655, 0.5552], ["Ga", 0.8339, 0.5001, 0.5557], ["Ga", 0.9988, 0.8315, 0.5558], ["Ga", 0.9992, 0.3326, 0.5567], ["N", 0.0, 0.5, 0.5417], ["N", 0.1667, 0.8333, 0.5417], ["N", 0.0, 0.0, 0.5417], ["N", 0.1667, 0.3333, 0.5417], ["N", 0.3333, 0.6667, 0.5417], ["N", 0.3333, 0.1667, 0.5417], ["N", 0.5, 0.5, 0.5417], ["N", 0.6667, 0.8333, 0.5417], ["N", 0.5, 0.0, 0.5417], ["N", 0.6667, 0.3333, 0.5417], ["N", 0.8333, 0.6667, 0.5417], ["N", 0.8333, 0.1667, 0.5417], ["Ga", 0.0, 0.5, 0.4989], ["Ga", 0.1667, 0.8333, 0.4989], ["Ga", 0.0, 0.0, 0.4989], ["Ga", 0.1667, 0.3333, 0.4989], ["Ga", 0.3333, 0.6667, 0.4989], ["Ga", 0.3333, 0.1667, 0.4989], ["Ga", 0.5, 0.5, 0.4989], ["Ga", 0.6667, 0.8333, 0.4989], ["Ga", 0.5, 0.0, 0.4989], ["Ga", 0.6667, 0.3333, 0.4989], ["Ga", 0.8333, 0.6667, 0.4989], ["Ga", 0.8333, 0.1667, 0.4989], ["N", 0.1667, 0.6667, 0.485], ["N", 0.3333, 1.0, 0.485], ["N", 0.1667, 0.1667, 0.485], ["N", 0.3333, 0.5, 0.485], ["N", 0.5, 0.8333, 0.485], ["N", 0.5, 0.3333, 0.485], ["N", 0.6667, 0.6667, 0.485], ["N", 0.8333, 1.0, 0.485], ["N", 0.6667, 0.1667, 0.485], ["N", 0.8333, 0.5, 0.485], ["N", 0.0, 0.8333, 0.485], ["N", 1.0, 0.3333, 0.485], ["Ga", 0.1667, 0.6667, 0.4423], ["Ga", 0.3333, 1.0, 0.4423], ["Ga", 0.1667, 0.1667, 0.4423], ["Ga", 0.3333, 0.5, 0.4423], ["Ga", 0.5, 0.8333, 0.4423], ["Ga", 0.5, 0.3333, 0.4423], ["Ga", 0.6667, 0.6667, 0.4423], ["Ga", 0.8333, 1.0, 0.4423], ["Ga", 0.6667, 0.1667, 0.4423], ["Ga", 0.8333, 0.5, 0.4423], ["Ga", 0.0, 0.8333, 0.4423], ["Ga", 1.0, 0.3333, 0.4423], ["N", 0.0, 0.5, 0.4283], ["N", 0.1667, 0.8333, 0.4283], ["N", 0.0, 0.0, 0.4283], ["N", 0.1667, 0.3333, 0.4283], ["N", 0.3333, 0.6667, 0.4283], ["N", 0.3333, 0.1667, 0.4283], ["N", 0.5, 0.5, 0.4283], ["N", 0.6667, 0.8333, 0.4283], ["N", 0.5, 0.0, 0.4283], ["N", 0.6667, 0.3333, 0.4283], ["N", 0.8333, 0.6667, 0.4283], ["N", 0.8333, 0.1667, 0.4283], ["Ga", 0.0, 0.5, 0.3856], ["Ga", 0.1667, 0.8333, 0.3856], ["Ga", 0.0, 0.0, 0.3856], ["Ga", 0.1667, 0.3333, 0.3856], ["Ga", 0.3333, 0.6667, 0.3856], ["Ga", 0.3333, 0.1667, 0.3856], ["Ga", 0.5, 0.5, 0.3856], ["Ga", 0.6667, 0.8333, 0.3856], ["Ga", 0.5, 0.0, 0.3856], ["Ga", 0.6667, 0.3333, 0.3856], ["Ga", 0.8333, 0.6667, 0.3856], ["Ga", 0.8333, 0.1667, 0.3856], ["N", 0.1667, 0.6667, 0.3716], ["N", 0.3333, 1.0, 0.3716], ["N", 0.1667, 0.1667, 0.3716], ["N", 0.3333, 0.5, 0.3716], ["N", 0.5, 0.8333, 0.3716], ["N", 0.5, 0.3333, 0.3716], ["N", 0.6667, 0.6667, 0.3716], ["N", 0.8333, 1.0, 0.3716], ["N", 0.6667, 0.1667, 0.3716], ["N", 0.8333, 0.5, 0.3716], ["N", 0.0, 0.8333, 0.3716], ["N", 1.0, 0.3333, 0.3716], ["H", 0.3333, 1.0, 0.3494], ["H", 0.1667, 0.1667, 0.3494], ["H", 0.3333, 0.5, 0.3494], ["H", 0.5, 0.8333, 0.3494], ["H", 0.6667, 0.6667, 0.3494], ["H", 0.6667, 0.1667, 0.3494], ["H", 0.8333, 0.5, 0.3494], ["H", 0.0, 0.8333, 0.3494], ["H", 1.0, 0.3333, 0.3494], ["Ga", 0.0017, 0.5013, 0.0013], ["Ga", 0.1706, 0.8366, 0.999], ["Ga", 0.0023, 0.9995, 0.0009], ["Ga", 0.1695, 0.3356, 0.9997], ["Ga", 0.3324, 0.6675, 0.0006], ["Ga", 0.334, 0.1687, 0.0003], ["Ga", 0.4998, 0.5001, 0.0012], ["Ga", 0.6724, 0.8426, 0.9972], ["Ga", 0.5008, 0.0058, 0.0007], ["Ga", 0.6653, 0.3353, 0.9994], ["Ga", 0.8391, 0.6684, 0.0039], ["Ga", 0.8348, 0.1698, 0.9999], ["N", 0.1676, 0.6697, 0.0147], ["N", 0.3314, 0.0015, 0.0151], ["N", 0.166, 0.1692, 0.0139], ["N", 0.3345, 0.5027, 0.0142], ["N", 0.5039, 0.8351, 0.0124], ["N", 0.5008, 0.3345, 0.015], ["N", 0.6687, 0.6726, 0.0123], ["N", 0.8359, 0.0035, 0.0132], ["N", 0.67, 0.1707, 0.0142], ["N", 0.8329, 0.4984, 0.0151], ["N", 0.0054, 0.8361, 0.0155], ["N", 0.0026, 0.3338, 0.0139], ["Ga", 0.1668, 0.6678, 0.0569], ["Ga", 0.3325, 0.9999, 0.0569], ["Ga", 0.167, 0.1672, 0.0566], ["Ga", 0.3331, 0.5002, 0.0568], ["Ga", 0.501, 0.8337, 0.056], ["Ga", 0.5003, 0.3328, 0.057], ["Ga", 0.6665, 0.668, 0.0563], ["Ga", 0.8335, 0.0004, 0.0564], ["Ga", 0.6671, 0.1675, 0.0566], ["Ga", 0.8329, 0.4987, 0.0573], ["Ga", 0.0022, 0.8344, 0.0574], ["Ga", 0.0005, 0.3331, 0.0566], ["N", 0.0, 0.5, 0.0706], ["N", 0.1667, 0.8333, 0.0706], ["N", 0.0, 0.0, 0.0706], ["N", 0.1667, 0.3333, 0.0706], ["N", 0.3333, 0.6667, 0.0706], ["N", 0.3333, 0.1667, 0.0706], ["N", 0.5, 0.5, 0.0706], ["N", 0.6667, 0.8333, 0.0706], ["N", 0.5, 0.0, 0.0706], ["N", 0.6667, 0.3333, 0.0706], ["N", 0.8333, 0.6667, 0.0706], ["N", 0.8333, 0.1667, 0.0706], ["Ga", 0.0, 0.5, 0.1134], ["Ga", 0.1667, 0.8333, 0.1134], ["Ga", 0.0, 0.0, 0.1134], ["Ga", 0.1667, 0.3333, 0.1134], ["Ga", 0.3333, 0.6667, 0.1134], ["Ga", 0.3333, 0.1667, 0.1134], ["Ga", 0.5, 0.5, 0.1134], ["Ga", 0.6667, 0.8333, 0.1134], ["Ga", 0.5, 0.0, 0.1134], ["Ga", 0.6667, 0.3333, 0.1134], ["Ga", 0.8333, 0.6667, 0.1134], ["Ga", 0.8333, 0.1667, 0.1134], ["N", 0.1667, 0.6667, 0.1273], ["N", 0.3333, 1.0, 0.1273], ["N", 0.1667, 0.1667, 0.1273], ["N", 0.3333, 0.5, 0.1273], ["N", 0.5, 0.8333, 0.1273], ["N", 0.5, 0.3333, 0.1273], ["N", 0.6667, 0.6667, 0.1273], ["N", 0.8333, 1.0, 0.1273], ["N", 0.6667, 0.1667, 0.1273], ["N", 0.8333, 0.5, 0.1273], ["N", 0.0, 0.8333, 0.1273], ["N", 1.0, 0.3333, 0.1273], ["Ga", 0.1667, 0.6667, 0.17], ["Ga", 0.3333, 1.0, 0.17], ["Ga", 0.1667, 0.1667, 0.17], ["Ga", 0.3333, 0.5, 0.17], ["Ga", 0.5, 0.8333, 0.17], ["Ga", 0.5, 0.3333, 0.17], ["Ga", 0.6667, 0.6667, 0.17], ["Ga", 0.8333, 1.0, 0.17], ["Ga", 0.6667, 0.1667, 0.17], ["Ga", 0.8333, 0.5, 0.17], ["Ga", 0.0, 0.8333, 0.17], ["Ga", 1.0, 0.3333, 0.17], ["N", 0.0, 0.5, 0.184], ["N", 0.1667, 0.8333, 0.184], ["N", 0.0, 0.0, 0.184], ["N", 0.1667, 0.3333, 0.184], ["N", 0.3333, 0.6667, 0.184], ["N", 0.3333, 0.1667, 0.184], ["N", 0.5, 0.5, 0.184], ["N", 0.6667, 0.8333, 0.184], ["N", 0.5, 0.0, 0.184], ["N", 0.6667, 0.3333, 0.184], ["N", 0.8333, 0.6667, 0.184], ["N", 0.8333, 0.1667, 0.184], ["Ga", 0.0, 0.5, 0.2267], ["Ga", 0.1667, 0.8333, 0.2267], ["Ga", 0.0, 0.0, 0.2267], ["Ga", 0.1667, 0.3333, 0.2267], ["Ga", 0.3333, 0.6667, 0.2267], ["Ga", 0.3333, 0.1667, 0.2267], ["Ga", 0.5, 0.5, 0.2267], ["Ga", 0.6667, 0.8333, 0.2267], ["Ga", 0.5, 0.0, 0.2267], ["Ga", 0.6667, 0.3333, 0.2267], ["Ga", 0.8333, 0.6667, 0.2267], ["Ga", 0.8333, 0.1667, 0.2267], ["N", 0.1667, 0.6667, 0.2407], ["N", 0.3333, 1.0, 0.2407], ["N", 0.1667, 0.1667, 0.2407], ["N", 0.3333, 0.5, 0.2407], ["N", 0.5, 0.8333, 0.2407], ["N", 0.5, 0.3333, 0.2407], ["N", 0.6667, 0.6667, 0.2407], ["N", 0.8333, 1.0, 0.2407], ["N", 0.6667, 0.1667, 0.2407], ["N", 0.8333, 0.5, 0.2407], ["N", 0.0, 0.8333, 0.2407], ["N", 1.0, 0.3333, 0.2407], ["H", 0.3333, 1.0, 0.2629], ["H", 0.1667, 0.1667, 0.2629], ["H", 0.3333, 0.5, 0.2629], ["H", 0.5, 0.8333, 0.2629], ["H", 0.6667, 0.6667, 0.2629], ["H", 0.6667, 0.1667, 0.2629], ["H", 0.8333, 0.5, 0.2629], ["H", 0.0, 0.8333, 0.2629], ["H", 1.0, 0.3333, 0.2629], ["Ti", 0.5217, 0.7261, 0.8384], ["O", 0.1961, 0.367, 0.9585], ["O", 0.3218, 0.6507, 0.8631], ["Ti", 0.4806, 0.159, 0.9414], ["O", 0.1886, 0.8212, 0.6498], ["N", 0.2414, 0.7859, 0.7639], ["O", 0.9445, 0.6135, 0.9106], ["Al", 0.8331, 0.2599, 0.7322], ["O", 0.2394, 0.0496, 0.7947], ["Ti", 0.1537, 0.8682, 0.7887], ["O", 0.5325, 0.5864, 0.8614], ["Al", 0.0045, 0.6623, 0.9466], ["Al", 0.0113, 0.9949, 0.8923], ["O", 0.2671, 0.391, 0.8531], ["O", 0.9626, 0.7603, 0.8056], ["O", 0.7391, 0.0659, 0.6498], ["Al", 0.6292, 0.9701, 0.7289], ["O", 0.8368, 0.3508, 0.9082], ["O", 0.0543, 0.7025, 0.7068], ["Al", 0.9144, 0.0082, 0.7443], ["O", 0.2041, 0.5346, 0.695], ["Al", 0.981, 0.4958, 0.8878], ["Al", 0.361, 0.5598, 0.6723], ["O", 0.0178, 0.3397, 0.736], ["O", 0.7025, 0.8004, 0.6513], ["O", 0.6695, 0.733, 0.8164], ["Al", 0.7311, 0.6947, 0.7801], ["O", 0.5125, 0.2731, 0.6968], ["Al", 0.7957, 0.0467, 0.9316], ["Ti", 0.2963, 0.4635, 0.811], ["O", 0.8561, 0.6339, 0.7566], ["O", 0.5833, 0.5938, 0.7565], ["O", 0.1287, 0.4955, 0.9059], ["N", 0.4755, 0.009, 0.9611], ["O", 0.5286, 0.9715, 0.7833], ["O", 0.4107, 0.0638, 0.9081], ["Al", 0.2471, 0.1086, 0.7582], ["Ti", 0.5032, 0.9569, 0.8861], ["Al", 0.6653, 0.5778, 0.8371], ["Ti", 0.9366, 0.3346, 0.8184], ["Al", 0.6274, 0.7211, 0.7269], ["O", 0.8666, 0.6815, 0.9637], ["O", 0.0885, 0.1399, 0.7576], ["O", 0.6857, 0.0696, 0.9069], ["O", 0.1863, 0.8034, 0.8233], ["Al", 0.8704, 0.6316, 0.7191], ["O", 0.6007, 0.4114, 0.857], ["Al", 0.2393, 0.7406, 0.8521], ["Al", 0.0132, 0.7653, 0.8434], ["O", 0.6079, 0.1588, 0.8648], ["Al", 0.2576, 0.495, 0.882], ["N", 0.4808, 0.4826, 0.655], ["N", 0.383, 0.6638, 0.8076], ["O", 0.3366, 0.6817, 0.6516], ["N", 0.319, 0.1706, 0.9589], ["O", 0.3146, 0.8343, 0.6965], ["Al", 0.533, 0.2367, 0.8436], ["Ti", 0.1092, 0.0729, 0.6822], ["Al", 0.3186, 0.9627, 0.6703], ["O", 0.9264, 0.0793, 0.9059], ["O", 0.6992, 0.6209, 0.9216], ["O", 0.8312, 0.6709, 0.858], ["O", 0.6788, 0.2456, 0.7521], ["Ti", 0.17, 0.6712, 0.6787], ["N", 0.6663, 0.3392, 0.957], ["Al", 0.451, 0.4331, 0.7686], ["O", 0.328, 0.4261, 0.9069], ["Al", 0.6322, 0.1547, 0.7876], ["O", 0.3008, 0.6641, 0.9598], ["O", 0.8316, 0.2459, 0.6935], ["O", 0.8344, 0.1851, 0.9583], ["Al", 0.7661, 0.2163, 0.882], ["O", 0.0583, 0.6376, 0.8619], ["Al", 0.8797, 0.5841, 0.7904], ["O", 0.4884, 0.4745, 0.9613], ["O", 0.0995, 0.9138, 0.75], ["Ti", 0.3946, 0.3079, 0.6766], ["Al", 0.1667, 0.0022, 0.9454], ["Al", 0.1619, 0.5004, 0.9445], ["O", 0.9895, 0.1677, 0.6666], ["O", 0.7077, 0.3168, 0.6504], ["O", 0.7158, 0.5442, 0.8028], ["O", 0.7795, 0.598, 0.6523], ["O", 0.4819, 0.0372, 0.6521], ["O", 0.4399, 0.434, 0.808], ["Al", 0.2711, 0.0299, 0.8797], ["Al", 0.8312, 0.6679, 0.8957], ["O", 0.52, 0.7995, 0.7429], ["Ti", 0.4097, 0.7934, 0.775], ["O", 0.5688, 0.8863, 0.8573], ["O", 0.0016, 0.9664, 0.9608], ["O", 0.4233, 0.8258, 0.9131], ["O", 0.0814, 0.9316, 0.8633], ["Al", 0.3381, 0.3429, 0.9402], ["O", 0.9824, 0.9529, 0.6523], ["O", 0.7988, 0.0864, 0.7443], ["O", 0.9168, 0.3397, 0.8601], ["O", 0.8128, 0.4665, 0.7049], ["O", 0.7303, 0.883, 0.9551], ["O", 0.575, 0.0748, 0.7095], ["O", 0.6967, 0.9046, 0.7018], ["O", 0.9581, 0.999, 0.7069], ["O", 0.176, 0.0611, 0.9091], ["O", 0.9108, 0.8368, 0.9101], ["Al", 0.6508, 0.6359, 0.672], ["O", 0.7859, 0.8418, 0.7563], ["O", 0.2895, 0.4328, 0.7674], ["O", 0.7544, 0.6882, 0.7052], ["O", 0.3245, 0.9085, 0.868], ["O", 0.9473, 0.4848, 0.8027], ["O", 0.0914, 0.3347, 0.8018], ["O", 0.2102, 0.9946, 0.6945], ["O", 0.7912, 0.1898, 0.8044], ["Al", 0.1135, 0.3107, 0.7626], ["Ti", 0.4288, 0.3822, 0.8747], ["Al", 0.8341, 0.8061, 0.9446], ["Al", 0.5146, 0.2015, 0.7317], ["Al", 0.6145, 0.4613, 0.9389], ["Ti", 0.0964, 0.3275, 0.688], ["O", 0.4157, 0.2768, 0.7527], ["N", 0.1694, 0.8321, 0.955], ["Al", 0.3451, 0.8386, 0.9451], ["Ti", 0.6661, 0.1559, 0.6738], ["O", 0.1991, 0.4022, 0.6522], ["O", 0.4833, 0.3382, 0.9147], ["Ti", 0.2114, 0.8596, 0.7291], ["O", 0.3669, 0.1955, 0.8612], ["O", 0.5078, 0.6306, 0.6969], ["O", 0.3038, 0.1533, 0.6514], ["O", 0.5525, 0.2226, 0.8078], ["N", 0.2248, 0.2683, 0.6975], ["Al", 0.829, 0.4782, 0.6676], ["N", 0.9995, 0.4971, 0.9595], ["Al", 0.8305, 0.3412, 0.9461], ["O", 0.3587, 0.046, 0.7402], ["O", 0.0007, 0.5317, 0.6537], ["Ti", 0.8229, 0.9708, 0.6723]]}, "structure_after_r2scan": {"lattice_angstrom": [[9.567, 5.524, 0.0], [-9.567, 5.524, 0.0], [0.0, 0.0, 45.823]], "sites_fractional": [["Ga", 0.9996, 0.5012, 0.6135], ["Ga", 0.1624, 0.8267, 0.6104], ["Ga", 0.9977, 0.9952, 0.6121], ["Ga", 0.1665, 0.3391, 0.6139], ["Ga", 0.3322, 0.6677, 0.6114], ["Ga", 0.3291, 0.1628, 0.6106], ["Ga", 0.494, 0.4931, 0.6131], ["Ga", 0.6661, 0.8274, 0.6124], ["Ga", 0.4953, 0.9997, 0.6129], ["Ga", 0.667, 0.3289, 0.6107], ["Ga", 0.8246, 0.6583, 0.613], ["Ga", 0.8218, 0.1546, 0.6131], ["N", 0.1639, 0.6615, 0.5972], ["N", 0.3285, 0.9966, 0.5972], ["N", 0.1627, 0.1681, 0.5992], ["N", 0.3321, 0.4999, 0.5976], ["N", 0.5024, 0.8359, 0.5992], ["N", 0.4988, 0.3287, 0.5984], ["N", 0.6607, 0.6597, 0.5979], ["N", 0.8318, 0.9955, 0.5983], ["N", 0.6625, 0.1611, 0.5975], ["N", 0.833, 0.4974, 0.5978], ["N", 0.9936, 0.8264, 0.5988], ["N", 0.992, 0.3275, 0.601], ["Ga", 0.1662, 0.6655, 0.5553], ["Ga", 0.3333, 0.9997, 0.5553], ["Ga", 0.1658, 0.1675, 0.5561], ["Ga", 0.3335, 0.5001, 0.5557], ["Ga", 0.5008, 0.8342, 0.5562], ["Ga", 0.5003, 0.3335, 0.5557], ["Ga", 0.6658, 0.6655, 0.5558], ["Ga", 0.833, 0.9995, 0.5558], ["Ga", 0.6661, 0.1657, 0.5554], ["Ga", 0.834, 0.5003, 0.5557], ["Ga", 0.9986, 0.8319, 0.5559], ["Ga", 0.9988, 0.3326, 0.5569], ["N", 0.0, 0.5, 0.5417], ["N", 0.1667, 0.8333, 0.5417], ["N", 0.0, 0.0, 0.5417], ["N", 0.1667, 0.3333, 0.5417], ["N", 0.3333, 0.6667, 0.5417], ["N", 0.3333, 0.1667, 0.5417], ["N", 0.5, 0.5, 0.5417], ["N", 0.6667, 0.8333, 0.5417], ["N", 0.5, 0.0, 0.5417], ["N", 0.6667, 0.3333, 0.5417], ["N", 0.8333, 0.6667, 0.5417], ["N", 0.8333, 0.1667, 0.5417], ["Ga", 0.0, 0.5, 0.4989], ["Ga", 0.1667, 0.8333, 0.4989], ["Ga", 0.0, 0.0, 0.4989], ["Ga", 0.1667, 0.3333, 0.4989], ["Ga", 0.3333, 0.6667, 0.4989], ["Ga", 0.3333, 0.1667, 0.4989], ["Ga", 0.5, 0.5, 0.4989], ["Ga", 0.6667, 0.8333, 0.4989], ["Ga", 0.5, 0.0, 0.4989], ["Ga", 0.6667, 0.3333, 0.4989], ["Ga", 0.8333, 0.6667, 0.4989], ["Ga", 0.8333, 0.1667, 0.4989], ["N", 0.1667, 0.6667, 0.485], ["N", 0.3333, 1.0, 0.485], ["N", 0.1667, 0.1667, 0.485], ["N", 0.3333, 0.5, 0.485], ["N", 0.5, 0.8333, 0.485], ["N", 0.5, 0.3333, 0.485], ["N", 0.6667, 0.6667, 0.485], ["N", 0.8333, 1.0, 0.485], ["N", 0.6667, 0.1667, 0.485], ["N", 0.8333, 0.5, 0.485], ["N", 0.0, 0.8333, 0.485], ["N", 1.0, 0.3333, 0.485], ["Ga", 0.1667, 0.6667, 0.4423], ["Ga", 0.3333, 1.0, 0.4423], ["Ga", 0.1667, 0.1667, 0.4423], ["Ga", 0.3333, 0.5, 0.4423], ["Ga", 0.5, 0.8333, 0.4423], ["Ga", 0.5, 0.3333, 0.4423], ["Ga", 0.6667, 0.6667, 0.4423], ["Ga", 0.8333, 1.0, 0.4423], ["Ga", 0.6667, 0.1667, 0.4423], ["Ga", 0.8333, 0.5, 0.4423], ["Ga", 0.0, 0.8333, 0.4423], ["Ga", 1.0, 0.3333, 0.4423], ["N", 0.0, 0.5, 0.4283], ["N", 0.1667, 0.8333, 0.4283], ["N", 0.0, 0.0, 0.4283], ["N", 0.1667, 0.3333, 0.4283], ["N", 0.3333, 0.6667, 0.4283], ["N", 0.3333, 0.1667, 0.4283], ["N", 0.5, 0.5, 0.4283], ["N", 0.6667, 0.8333, 0.4283], ["N", 0.5, 0.0, 0.4283], ["N", 0.6667, 0.3333, 0.4283], ["N", 0.8333, 0.6667, 0.4283], ["N", 0.8333, 0.1667, 0.4283], ["Ga", 0.0, 0.5, 0.3856], ["Ga", 0.1667, 0.8333, 0.3856], ["Ga", 0.0, 0.0, 0.3856], ["Ga", 0.1667, 0.3333, 0.3856], ["Ga", 0.3333, 0.6667, 0.3856], ["Ga", 0.3333, 0.1667, 0.3856], ["Ga", 0.5, 0.5, 0.3856], ["Ga", 0.6667, 0.8333, 0.3856], ["Ga", 0.5, 0.0, 0.3856], ["Ga", 0.6667, 0.3333, 0.3856], ["Ga", 0.8333, 0.6667, 0.3856], ["Ga", 0.8333, 0.1667, 0.3856], ["N", 0.1667, 0.6667, 0.3716], ["N", 0.3333, 1.0, 0.3716], ["N", 0.1667, 0.1667, 0.3716], ["N", 0.3333, 0.5, 0.3716], ["N", 0.5, 0.8333, 0.3716], ["N", 0.5, 0.3333, 0.3716], ["N", 0.6667, 0.6667, 0.3716], ["N", 0.8333, 1.0, 0.3716], ["N", 0.6667, 0.1667, 0.3716], ["N", 0.8333, 0.5, 0.3716], ["N", 0.0, 0.8333, 0.3716], ["N", 1.0, 0.3333, 0.3716], ["H", 0.3333, 1.0, 0.3494], ["H", 0.1667, 0.1667, 0.3494], ["H", 0.3333, 0.5, 0.3494], ["H", 0.5, 0.8333, 0.3494], ["H", 0.6667, 0.6667, 0.3494], ["H", 0.6667, 0.1667, 0.3494], ["H", 0.8333, 0.5, 0.3494], ["H", 0.0, 0.8333, 0.3494], ["H", 1.0, 0.3333, 0.3494], ["Ga", 0.0037, 0.5028, 0.001], ["Ga", 0.1721, 0.838, 0.9987], ["Ga", 0.004, 0.0009, 0.0005], ["Ga", 0.1713, 0.3371, 0.9993], ["Ga", 0.3344, 0.6691, 0.0003], ["Ga", 0.3355, 0.1703, 0.9999], ["Ga", 0.5013, 0.5013, 0.001], ["Ga", 0.6745, 0.844, 0.9969], ["Ga", 0.5026, 0.008, 0.0003], ["Ga", 0.6671, 0.337, 0.9992], ["Ga", 0.8411, 0.67, 0.0037], ["Ga", 0.8366, 0.171, 0.9997], ["N", 0.1697, 0.6713, 0.0145], ["N", 0.3331, 0.0031, 0.0149], ["N", 0.1676, 0.1707, 0.0137], ["N", 0.3362, 0.5042, 0.0141], ["N", 0.5057, 0.8367, 0.0122], ["N", 0.5024, 0.3359, 0.0148], ["N", 0.6707, 0.674, 0.0122], ["N", 0.8376, 0.0048, 0.0131], ["N", 0.6719, 0.1723, 0.0141], ["N", 0.8351, 0.5001, 0.0149], ["N", 0.0073, 0.8378, 0.0154], ["N", 0.0044, 0.3351, 0.0137], ["Ga", 0.1669, 0.668, 0.0567], ["Ga", 0.3325, 0.0, 0.0567], ["Ga", 0.167, 0.1674, 0.0564], ["Ga", 0.3332, 0.5004, 0.0567], ["Ga", 0.5012, 0.8339, 0.0559], ["Ga", 0.5004, 0.3329, 0.0568], ["Ga", 0.6667, 0.6682, 0.0562], ["Ga", 0.8338, 0.0006, 0.0563], ["Ga", 0.6673, 0.1677, 0.0565], ["Ga", 0.8331, 0.4988, 0.0571], ["Ga", 0.0025, 0.8347, 0.0573], ["Ga", 0.0007, 0.3333, 0.0565], ["N", 0.0, 0.5, 0.0706], ["N", 0.1667, 0.8333, 0.0706], ["N", 0.0, 0.0, 0.0706], ["N", 0.1667, 0.3333, 0.0706], ["N", 0.3333, 0.6667, 0.0706], ["N", 0.3333, 0.1667, 0.0706], ["N", 0.5, 0.5, 0.0706], ["N", 0.6667, 0.8333, 0.0706], ["N", 0.5, 0.0, 0.0706], ["N", 0.6667, 0.3333, 0.0706], ["N", 0.8333, 0.6667, 0.0706], ["N", 0.8333, 0.1667, 0.0706], ["Ga", 0.0, 0.5, 0.1134], ["Ga", 0.1667, 0.8333, 0.1134], ["Ga", 0.0, 0.0, 0.1134], ["Ga", 0.1667, 0.3333, 0.1134], ["Ga", 0.3333, 0.6667, 0.1134], ["Ga", 0.3333, 0.1667, 0.1134], ["Ga", 0.5, 0.5, 0.1134], ["Ga", 0.6667, 0.8333, 0.1134], ["Ga", 0.5, 0.0, 0.1134], ["Ga", 0.6667, 0.3333, 0.1134], ["Ga", 0.8333, 0.6667, 0.1134], ["Ga", 0.8333, 0.1667, 0.1134], ["N", 0.1667, 0.6667, 0.1273], ["N", 0.3333, 1.0, 0.1273], ["N", 0.1667, 0.1667, 0.1273], ["N", 0.3333, 0.5, 0.1273], ["N", 0.5, 0.8333, 0.1273], ["N", 0.5, 0.3333, 0.1273], ["N", 0.6667, 0.6667, 0.1273], ["N", 0.8333, 1.0, 0.1273], ["N", 0.6667, 0.1667, 0.1273], ["N", 0.8333, 0.5, 0.1273], ["N", 0.0, 0.8333, 0.1273], ["N", 1.0, 0.3333, 0.1273], ["Ga", 0.1667, 0.6667, 0.17], ["Ga", 0.3333, 1.0, 0.17], ["Ga", 0.1667, 0.1667, 0.17], ["Ga", 0.3333, 0.5, 0.17], ["Ga", 0.5, 0.8333, 0.17], ["Ga", 0.5, 0.3333, 0.17], ["Ga", 0.6667, 0.6667, 0.17], ["Ga", 0.8333, 1.0, 0.17], ["Ga", 0.6667, 0.1667, 0.17], ["Ga", 0.8333, 0.5, 0.17], ["Ga", 0.0, 0.8333, 0.17], ["Ga", 1.0, 0.3333, 0.17], ["N", 0.0, 0.5, 0.184], ["N", 0.1667, 0.8333, 0.184], ["N", 0.0, 0.0, 0.184], ["N", 0.1667, 0.3333, 0.184], ["N", 0.3333, 0.6667, 0.184], ["N", 0.3333, 0.1667, 0.184], ["N", 0.5, 0.5, 0.184], ["N", 0.6667, 0.8333, 0.184], ["N", 0.5, 0.0, 0.184], ["N", 0.6667, 0.3333, 0.184], ["N", 0.8333, 0.6667, 0.184], ["N", 0.8333, 0.1667, 0.184], ["Ga", 0.0, 0.5, 0.2267], ["Ga", 0.1667, 0.8333, 0.2267], ["Ga", 0.0, 0.0, 0.2267], ["Ga", 0.1667, 0.3333, 0.2267], ["Ga", 0.3333, 0.6667, 0.2267], ["Ga", 0.3333, 0.1667, 0.2267], ["Ga", 0.5, 0.5, 0.2267], ["Ga", 0.6667, 0.8333, 0.2267], ["Ga", 0.5, 0.0, 0.2267], ["Ga", 0.6667, 0.3333, 0.2267], ["Ga", 0.8333, 0.6667, 0.2267], ["Ga", 0.8333, 0.1667, 0.2267], ["N", 0.1667, 0.6667, 0.2407], ["N", 0.3333, 1.0, 0.2407], ["N", 0.1667, 0.1667, 0.2407], ["N", 0.3333, 0.5, 0.2407], ["N", 0.5, 0.8333, 0.2407], ["N", 0.5, 0.3333, 0.2407], ["N", 0.6667, 0.6667, 0.2407], ["N", 0.8333, 1.0, 0.2407], ["N", 0.6667, 0.1667, 0.2407], ["N", 0.8333, 0.5, 0.2407], ["N", 0.0, 0.8333, 0.2407], ["N", 1.0, 0.3333, 0.2407], ["H", 0.3333, 1.0, 0.2629], ["H", 0.1667, 0.1667, 0.2629], ["H", 0.3333, 0.5, 0.2629], ["H", 0.5, 0.8333, 0.2629], ["H", 0.6667, 0.6667, 0.2629], ["H", 0.6667, 0.1667, 0.2629], ["H", 0.8333, 0.5, 0.2629], ["H", 0.0, 0.8333, 0.2629], ["H", 1.0, 0.3333, 0.2629], ["Ti", 0.5261, 0.7301, 0.8384], ["O", 0.1997, 0.3694, 0.9582], ["O", 0.3259, 0.6531, 0.8622], ["Ti", 0.4845, 0.1613, 0.9409], ["O", 0.1885, 0.8294, 0.6496], ["N", 0.2476, 0.793, 0.7635], ["O", 0.9461, 0.6146, 0.9103], ["Al", 0.8381, 0.2679, 0.7318], ["O", 0.2422, 0.0568, 0.7949], ["Ti", 0.1572, 0.876, 0.7887], ["O", 0.5386, 0.5909, 0.8615], ["Al", 0.007, 0.6637, 0.9463], ["Al", 0.0144, 0.9974, 0.8916], ["O", 0.2741, 0.3954, 0.8531], ["O", 0.9674, 0.7648, 0.8058], ["O", 0.7438, 0.0749, 0.6512], ["Al", 0.6242, 0.9767, 0.7347], ["O", 0.842, 0.3526, 0.9081], ["O", 0.0573, 0.7125, 0.7068], ["Al", 0.9153, 0.0145, 0.745], ["O", 0.2107, 0.5464, 0.6951], ["Al", 0.9851, 0.4991, 0.8875], ["Al", 0.361, 0.563, 0.6718], ["O", 0.0247, 0.3478, 0.7349], ["O", 0.7009, 0.8065, 0.6518], ["O", 0.6719, 0.7368, 0.8164], ["Al", 0.7318, 0.7006, 0.7791], ["O", 0.5169, 0.2719, 0.6961], ["Al", 0.8, 0.0493, 0.9312], ["Ti", 0.3007, 0.4726, 0.8102], ["O", 0.8595, 0.6501, 0.7563], ["O", 0.5856, 0.5998, 0.7554], ["O", 0.1341, 0.5009, 0.9056], ["N", 0.4788, 0.0112, 0.9605], ["O", 0.5532, 0.9895, 0.7725], ["O", 0.4148, 0.0682, 0.9078], ["Al", 0.2512, 0.1162, 0.7582], ["Ti", 0.5076, 0.9621, 0.8856], ["Al", 0.6695, 0.5822, 0.8365], ["Ti", 0.9399, 0.3428, 0.818], ["Al", 0.6241, 0.7274, 0.7258], ["O", 0.8703, 0.6837, 0.9635], ["O", 0.0919, 0.147, 0.7575], ["O", 0.6891, 0.0719, 0.9066], ["O", 0.1921, 0.8064, 0.8227], ["Al", 0.8736, 0.6486, 0.7186], ["O", 0.6009, 0.4126, 0.8551], ["Al", 0.2443, 0.7452, 0.8518], ["Al", 0.0184, 0.768, 0.8432], ["O", 0.6134, 0.1634, 0.8647], ["Al", 0.2624, 0.4995, 0.8818], ["N", 0.4793, 0.483, 0.6545], ["N", 0.3897, 0.6738, 0.807], ["O", 0.3344, 0.6835, 0.651], ["N", 0.3223, 0.1725, 0.9584], ["O", 0.3158, 0.8466, 0.6955], ["Al", 0.535, 0.2366, 0.843], ["Ti", 0.1024, 0.0772, 0.6842], ["Al", 0.3162, 0.9779, 0.6691], ["O", 0.9289, 0.0821, 0.9049], ["O", 0.7035, 0.6253, 0.9215], ["O", 0.8349, 0.6728, 0.8577], ["O", 0.69, 0.2634, 0.752], ["Ti", 0.1742, 0.6821, 0.6783], ["N", 0.6696, 0.3418, 0.9568], ["Al", 0.4554, 0.4399, 0.7679], ["O", 0.331, 0.4289, 0.9065], ["Al", 0.6417, 0.164, 0.786], ["O", 0.3044, 0.6665, 0.9595], ["O", 0.8241, 0.2683, 0.6936], ["O", 0.8364, 0.1861, 0.9581], ["Al", 0.7719, 0.2194, 0.8818], ["O", 0.0641, 0.6418, 0.8618], ["Al", 0.8816, 0.5915, 0.7893], ["O", 0.4916, 0.4762, 0.9611], ["O", 0.1035, 0.9199, 0.7506], ["Ti", 0.3984, 0.3087, 0.6763], ["Al", 0.1689, 0.0045, 0.945], ["Al", 0.1658, 0.5028, 0.9442], ["O", 0.9782, 0.1723, 0.6763], ["O", 0.706, 0.3222, 0.6501], ["O", 0.7175, 0.5492, 0.8018], ["O", 0.7791, 0.6034, 0.6519], ["O", 0.4825, 0.0398, 0.6521], ["O", 0.4447, 0.4446, 0.8073], ["Al", 0.2733, 0.0331, 0.8791], ["Al", 0.8343, 0.6709, 0.8953], ["O", 0.5068, 0.7892, 0.7416], ["Ti", 0.4118, 0.7977, 0.7737], ["O", 0.5733, 0.8933, 0.8562], ["O", 0.0042, 0.9685, 0.9605], ["O", 0.4233, 0.8277, 0.9122], ["O", 0.0858, 0.9351, 0.8628], ["Al", 0.3424, 0.3458, 0.9397], ["O", 0.9862, 0.9764, 0.6523], ["O", 0.8081, 0.0989, 0.7438], ["O", 0.921, 0.3457, 0.8597], ["O", 0.8079, 0.4843, 0.7046], ["O", 0.7333, 0.8848, 0.9546], ["O", 0.5775, 0.0807, 0.7115], ["O", 0.6909, 0.912, 0.7042], ["O", 0.9528, 0.9859, 0.7085], ["O", 0.1786, 0.0631, 0.9087], ["O", 0.9156, 0.8398, 0.9098], ["Al", 0.6511, 0.6399, 0.6717], ["O", 0.7824, 0.8523, 0.7576], ["O", 0.2932, 0.4396, 0.7671], ["O", 0.7564, 0.7033, 0.7045], ["O", 0.3303, 0.9147, 0.8673], ["O", 0.947, 0.4891, 0.801], ["O", 0.0952, 0.3453, 0.8012], ["O", 0.207, 0.0009, 0.6949], ["O", 0.7961, 0.1953, 0.8043], ["Al", 0.1165, 0.3173, 0.7623], ["Ti", 0.4309, 0.3861, 0.8737], ["Al", 0.8354, 0.8061, 0.9441], ["Al", 0.5203, 0.206, 0.7316], ["Al", 0.618, 0.4646, 0.9386], ["Ti", 0.106, 0.3398, 0.69], ["O", 0.4207, 0.2837, 0.7525], ["N", 0.1726, 0.8345, 0.9544], ["Al", 0.3482, 0.8404, 0.9445], ["Ti", 0.6607, 0.1608, 0.6752], ["O", 0.1935, 0.4013, 0.6523], ["O", 0.4877, 0.3422, 0.9145], ["Ti", 0.215, 0.8693, 0.7285], ["O", 0.3709, 0.1984, 0.8609], ["O", 0.5082, 0.6342, 0.6958], ["O", 0.3115, 0.1504, 0.6514], ["O", 0.5463, 0.2081, 0.8075], ["N", 0.2339, 0.2763, 0.6975], ["Al", 0.8277, 0.4822, 0.6678], ["N", 0.0028, 0.4987, 0.9592], ["Al", 0.8336, 0.3426, 0.9459], ["O", 0.3597, 0.0535, 0.7398], ["O", 0.0008, 0.5391, 0.6538], ["Ti", 0.8151, 0.9725, 0.6749]]}, "definitions": "The barrier for holes is the channel's valence edge less the insulator's, and that for electrons is the insulator's conduction edge less the channel's. By our own rule, the glass's valence edge passes over one filled level for every 20 anions, which in oxides usually puts it 0.2 to 0.7 eV under the highest, and with nitrogen can put it further. Its conduction edge passes over up to as many empty levels that are spread over fewer than ten atoms.", "run_times": ["r²SCAN and HSE06 on the channel's crystal (4 atoms): 11 s on 16 vCPUs (Intel Xeon).", "melt, quench and vibrations of the glass with PET-MAD, 6 runs (121 atoms): 2,040 to 2,513 s each on 4 vCPUs (AMD EPYC).", "r²SCAN relaxation of the glass in the DFT code, 6 runs (121 atoms): 172 to 491 s each on 16 vCPUs (AMD EPYC, Intel Xeon).", "levels of the glass in the DFT code, once with HSE06 and twice with dielectric-dependent PBE0, 6 runs (121 atoms): 249 to 931 s each on 16 vCPUs (AMD EPYC, Intel Xeon).", "melt and quench of the insulator on the channel with PET-MAD, 10 runs (305 atoms): 1,387 to 2,086 s each on 16 vCPUs (AMD EPYC, Intel Xeon).", "r²SCAN relaxation of the stack in the DFT code, 10 runs (395 atoms): 350 to 659 s each on 16 vCPUs (AMD EPYC, Intel Xeon)."]}